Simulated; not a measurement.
{"formula": "AgAuF6", "space_group": "R-3", "property": "band gap", "method": {"name": "HSE06, without phonons or spin–orbit coupling, but for the values that name the coupling", "program": "dft", "known_error": "In our one test on a compound with trivalent Cu, Ag or Au, the mixed-valent AgO, HSE06's gap was a few tenths of an eV narrower than the measured one, though it often overstates other metals' gaps between d levels."}, "notes": ["HSE06's band edges were sought on its k-mesh, at points where the ground state's bands lie at or near their edges, and where its own levels pointed to a narrower gap. So a place that symmetry doesn't fix is usually taken from those bands, and is only rough.", "The change that spin–orbit coupling makes to the gap is from HSE06 made self-consistent with it.", "Coordinates of k are in the reciprocal axes of the conventional cell."], "structure": {"cell": {"a": 5.664, "c": 14.55}, "sites": [["Ag", "3a", 0, 0, 0], ["Au", "3b", 0, 0, 0.5], ["F", "18f", 0.023, 0.4284, 0.2445]], "relaxed_in": "r²SCAN", "starting_structure": "a calculated one from the Alexandria database"}, "values": {"band_gap_eV": 1.38, "gap_type": "indirect", "valence_top_at": "zone-boundary point k = (0.5, 0, 0.5)", "conduction_bottom_at": "near k = (0, 0.4, 0.8)", "least_direct_gap_eV": 1.73, "least_direct_gap_at": "zone-boundary point k = (0.5, 0, 0.5)", "band_gap_with_spin_orbit_eV": 1.39, "least_direct_gap_with_spin_orbit_eV": 1.74}, "ground_state": {"method": "r²SCAN", "program": "dft", "energy_above_hull_meV_per_atom": 0, "band_gap_eV": 0.79, "band_gap_with_spin_orbit_eV": 0.8, "magnetic_order": "none"}, "notes_on_the_results": {"notes": ["In hindsight, the test on AgO probably shows no error of HSE06's."]}, "run_times": {"this_property": ["HSE06 single point with band energies, 3 runs (8 atoms): from 9 s (3×3×3 k-mesh, bands at 2 k-points) to 22 s (5×5×5 k-mesh, bands at 6 k-points) on 16 vCPUs (AMD EPYC), summing to 49 s.", "HSE06+SOC single point with band energies (8 atoms, 3×3×3 k-mesh, bands at 2 k-points): 42 s on 16 vCPUs (AMD EPYC).", "Together these used 24 vCPU-minutes."]}}